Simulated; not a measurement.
{"formula": "Fe2SiO4", "space_group": "Pnma", "property": "relaxed structure and ground state", "method": {"name": "MS2", "program": "VASP 6.6.1", "in_general": "The crystal is relaxed with density functional theory in VASP, a plane-wave PAW code, using MS2, a meta-GGA functional, with spin. DFT starts from a learned potential's guess (PET-MAD or PET-OMat) where that lies near the starting structure, and from the starting structure too where the guess goes far. A few collinear magnetic orders are tried wherever a moment survives, and the relaxation keeps the starting symmetry unless such an order lowers it. All this is at 0 K, for perfectly ordered crystals, without zero-point energy, spin–orbit coupling, a Hubbard U or long-range dispersion forces. VASP gives the energies, forces and stresses, and our own optimiser moves the atoms and the cell, with the stress corrected for the finite cutoff. In our tests, runs on one structure settled in states up to 0.17 eV per atom apart, and volumes were up to 8% too small."}, "structure": {"cell": {"a": 9.939, "b": 5.753, "c": 4.601}, "sites": [["Fe", "4a", 0, 0, 0], ["Fe", "4c", 0.2318, 0.25, 0.4978], ["Si", "4c", 0.4062, 0.25, 0.9231], ["O", "4c", 0.0594, 0.25, 0.721], ["O", "4c", 0.4063, 0.25, 0.2754], ["O", "8d", 0.1633, 0.522, 0.2649]], "relaxed_in": "MS2", "starting_structure": "a measured one from the Crystallography Open Database", "before_relaxation": {"space_group": "Pnma", "cell": {"a": 10.471, "b": 6.086, "c": 4.818}, "sites": [["Fe", "4a", 0, 0, 0], ["Fe", "4c", 0.22, 0.25, 0.4853], ["Si", "4c", 0.4025, 0.25, 0.9292], ["O", "4c", 0.0471, 0.25, 0.7076], ["O", "4c", 0.4072, 0.25, 0.2687], ["O", "8d", 0.1637, 0.5383, 0.2884]]}}, "values": {"volume_Å3_per_atom": 9.4, "density_g_per_cm3": 5.15, "formation_energy_eV_per_atom": -1.818, "band_gap_eV": 1.96, "least_direct_gap_eV": 2.01, "magnetic_order": "none"}, "measured": ["Measured at 293 K: a = 10.471 Å, b = 6.086 Å and c = 4.818 Å (Smyth, American Mineralogist 60, 1092, 1975; COD 9000469). The relaxed volume is 14.3% smaller. In the measured cell, the relaxed fractional coordinates put every atom within 0.16 Å of its measured place."], "notes_on_the_results": {"notes": ["Relaxed Fe₂SiO₄: space group Pnma, 28 atoms in the primitive cell, 9.40 Å³ per atom, 5.15 g/cm³", "Neighbours: Fe1 has 6 O (2 at 2.00, 2 at 2.02 and 2 at 2.03 Å) [FeO₆ octahedron, angles 79 to 101°]. Fe2 has 6 O (1 at 2.00, 3 at 2.01 and 2 at 2.08 Å) [FeO₆ octahedron, angles 78 to 102°]. Si has 4 O (1 at 1.62, 2 at 1.65 and 1 at 1.66 Å) [SiO₄ tetrahedron, angles 102 to 116°]. O1 has 1 Si at 1.66 Å and 3 Fe (1 at 2.00 and 2 at 2.02 Å). O2 has 1 Si at 1.62 Å and 3 Fe (2 at 2.00 and 1 at 2.01 Å). O3 has 1 Si at 1.65 Å and 3 Fe (1 at 2.01, 1 at 2.03 and 1 at 2.08 Å). The shortest Fe–Si distance is 2.59 Å, Fe–Fe 2.88 Å and Si–Si 3.50 Å.", "Formation energy: −1.818 eV per atom, from ferromagnetic bcc Fe (space group Im-3m), Si (space group Fd-3m) and O₂ molecules.", "Magnetism: no moments.", "This is the lowest state found from 44 collinear starts. On one structure close to the final one, rougher runs with fewer k-points give the states these energies in meV per Fe, by the share of pairs that are opposed: none of Fe1–Fe1 at 2.88 Å, none of Fe1–Fe2 at 3.03 Å, all at 3.56 Å and none of Fe2–Fe2 at 5.43 Å (3.2 μB on Fe), −91; all of Fe1–Fe1 at 2.88 Å, half of Fe1–Fe2 at 3.03 Å, half at 3.56 Å and all of Fe2–Fe2 at 5.43 Å (3.2 μB on Fe), −90; all of Fe1–Fe1 at 2.88 Å, half of Fe1–Fe2 at 3.03 Å, half at 3.56 Å and none of Fe2–Fe2 at 5.43 Å (3.2 μB on Fe), −86; parallel (3.3 μB on Fe), 0. With each relaxed and with the full k-points, this state lies 70 meV per Fe below parallel spins. The list leaves out further states, from −72 up.", "Band gap (MS2): 1.96 eV, indirect, from Γ to the zone-boundary point k = (0.5, 0.5, 0.5). The least direct gap is 2.01 eV, at Γ. Here k is in the reciprocal axes of the conventional cell."]}, "run_times": {"this_calculation": ["The learned potential PET-OMat, first guess at the structure, which DFT may not use (28 atoms): 15 s on 4 vCPUs (AMD EPYC).", "VASP, MS2 single point, 3 runs (28 atoms, light settings): from 18 min (36 k-points) to 31 min (32 k-points, spin-polarised) on 4 vCPUs, summing to 75 min.", "VASP, MS2 single point, 48 runs: from 6.8 min (28 atoms, 36 k-points, spin-polarised, light settings) to 58 min (56 atoms, 24 k-points, spin-polarised, light settings) on 16 vCPUs, summing to 13 h.", "The learned potential PET-OMat, finite-difference Hessian to precondition DFT's relaxation, 8 runs (28 atoms): 11 to 16 s each on 4 vCPUs (AMD EPYC), summing to 1.7 min.", "VASP, MS2 relaxation, 6 runs (28 atoms): from 26 min (18 k-points, spin-polarised, 5 steps) to 3.6 h (40 k-points, spin-polarised, 9 steps) on 16 vCPUs, summing to 8.9 h.", "VASP, MS2 relaxation, 2 runs (28 atoms, 36 k-points, spin-polarised, 3 steps): 23 to 41 min each on 32 vCPUs (AMD EPYC).", "VASP, MS2 single point with band energies (28 atoms, 36 k-points, bands at 94 k-points): 42 min on 16 vCPUs (AMD EPYC).", "Together these used 402 vCPU-hours."]}}